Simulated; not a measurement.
{"formula": "Ba2HOBr", "space_group": "Cmme", "property": "Bader charges", "method": {"name": "r²SCAN+rVV10, with Bader's analysis of the density", "program": "our DFT code", "known_error": "In our tests on over 100 crystals, our DFT code's and VASP's mean charges of an element differed by 0.01 e in the median, and by about 0.3 e at most, in perchlorates, where our DFT code's match a calculation with all the electrons."}, "notes": ["A Bader charge is not an oxidation state: in a salt it's usually smaller, and in an alloy it also counts how the atoms share the space.", "Our own script averages the atoms' charges, and gives any maximum of the density on a bond between two like atoms of a non-metal or metalloid to those atoms.", "The remaining notes are on the crystal's structure and ground state.", "The gap in r²SCAN+rVV10 is typically 20 to 30% too narrow, by our tests."], "structure": {"cell": {"a": 6.175, "b": 13.718, "c": 6.072}, "sites": [["Ba", "8m", 0, 0.0977, 0.2257], ["O", "4a", 0.25, 0, 0], ["H", "4b", 0.25, 0, 0.5], ["Br", "4g", 0, 0.25, 0.7488]], "relaxed_in": "r²SCAN+rVV10", "starting_structure": "a calculated one, made by putting other elements into a structure from the Materials Project or the Crystallography Open Database and relaxing it with the learned potential PET-OMat"}, "values": {"mean_charges_e": {"Ba": 1.47, "O": -1.4, "H": -0.7, "Br": -0.83}, "mean_basin_volumes_Å3": {"Ba": 28.0, "O": 16.7, "H": 13.6, "Br": 42.3}}, "ground_state": {"method": "r²SCAN+rVV10", "program": "our DFT code", "energy_above_hull_meV_per_atom": 0, "magnetic_order": "none"}, "run_times": {"this_property": ["Our DFT code, r²SCAN+rVV10 single point with Bader charges (10 atoms, 144 k-points): 26 s on 4 vCPUs (Intel Xeon)."]}}